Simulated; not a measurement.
{"material": "HfH₂ on β-Ga₂O₃(100)", "family": "contacts to zinc oxide and gallium oxide", "design": {"semiconductor": "beta-Ga2O3", "face": "(100)", "contact": "HfH2"}, "name": "HfH₂ on β-Ga₂O₃(100)", "semiconductor": "beta-Ga2O3", "semiconductor_face": "(100)", "contact": "HfH2", "contact_structure": "relaxed from COD 2310961", "contact_space_group": "I4/mmm", "spin": "none, so any magnetic order is left out", "terminating_element": null, "segregated_element": null, "method": "Periodic cells of alternating semiconductor and contact, each with two interfaces and its own orientation of the contact, which takes the strain. The learned potential PET-MAD chose each cell's endings and arrangement. The DFT code then relaxed all but the semiconductor's middle in r²SCAN (PAW, 480 eV). A barrier joins r²SCAN's Fermi level to the bulk's HSE06 band edges through the electrostatic potential in that middle. It and the interface energy are means of the cell's two interfaces. The interface energy is against the bulk semiconductor and the strained contact, whose strain energy is the learned potential's, at the chemical potentials given, which are in the middle of any range that is left free, and against the pure element for any added atoms. That with no reservoir has each cell at the potentials that favour it least, of those that the two crystals allow. A relaxation has settled once its forces are under 0.12 eV/Å and the next step promises under 0.03 eV, or once they are under 0.35 eV/Å and two steps have gained under 0.03 eV.", "check_against_measurements": {"summary": "This method failed its comparison with measurements on such contacts. Against published electron barriers of 28 contacts on ZnO and β-Ga₂O₃, it was 0.57 eV off (root mean square), and 0.28 eV too low on average. The difference between two contacts was 0.75 eV off, which is worse than the 0.25 eV of predicting none, as it makes barriers vary with the metal far more than measured ones do. Compounds and interface energies are unchecked. That comparison came before the search was made to favour stoichiometric faces, and a rerun of most of its cases was still worse than predicting none. The calculated gaps of ZnO and β-Ga₂O₃ are only 2.50 and 4.19 eV, against a measured 3.35 (as quoted in Allen's thesis, University of Canterbury, 2008) and 4.88 (as quoted by Mock et al., Physical Review B 96, 245205, 2017), so hole barriers are probably too low. So these values are this method's, and aren't known to be a real contact's.", "properties": {}}, "notes": ["every interface is clean and at 0 K; the search lets the outer 3 to 4 Å of each crystal mix, which for a reactive metal can take up most or all of the contact, as that may be only 11 Å thick", "the search is short and can miss the lowest arrangement, and the barriers have no image lowering or band bending", "the k-mesh is shifted to leave out the zone's centre, so states at a band's very edge aren't sampled; a negative barrier means that the Fermi level lies in the band, and its size is rough", "in choosing the cells, any more or less O than a stoichiometric face has was priced at whichever end of the semiconductor's range of chemical potentials favours it least"], "caution": "Some of these results are doubtful; see the notes after them.", "electron_barrier_eV": -0.03, "hole_barrier_eV": 4.22, "hse06_band_gap_eV": 4.19, "interface_energy_J_per_m2": -3.01, "interface_energy_with_no_reservoir_J_per_m2": -0.25, "values_are": "means over the cells", "cells_without_a_result": 0, "barrier_standard_error_eV": 0.16, "barrier_standard_error_is": "from the 0.27 eV by which such a contact's cells usually scatter", "chemical_potentials_against_the_elements_eV": {"Ga": -2.61, "O": -1.74, "Hf": -0.8, "H": -0.4}, "cells": [{"contact_face": "(211)", "contact_strains_percent": [5.0, -5.2], "area_angstrom2": 35.3, "formula": "H34Ga30Hf18O53", "electron_barrier_eV": 0.08, "hole_barrier_eV": 4.11, "interface_energy_J_per_m2": -4.0, "rough_electron_barriers_at_the_semiconductors_upper_and_lower_faces_from_the_field_in_its_middle_eV": [0.2, -0.04], "k_mesh": [6, 6, 1], "largest_force_eV_per_angstrom": 0.076, "relaxation_settled": true, "thickest_mixed_layer_angstrom": 2.4, "contact_atoms": 52, "contact_atoms_over_3.6_angstrom_from_the_semiconductors": 21, "structure_from_the_learned_potential": {"lattice_angstrom": [[-6.077, 0.0, 0.0], [-3.038, -5.808, 0.0], [2.225, 1.994, 37.685]], "species": ["Hf", "H", "Hf", "H", "H", "H", "Hf", "H", "H", "H", "H", "H", "O", "Hf", "Hf", "Hf", "O", "O", "O", "O", "H", "O", "O", "O", "O", "Ga", "Ga", "Ga", "Ga", "O", "O", "O", "O", "Ga", "Ga", "Ga", "Ga", "O", "O", "O", "O", "O", "O", "O", "O", "Ga", "Ga", "Ga", "Ga", "O", "O", "O", "O", "Ga", "Ga", "Ga", "Ga", "O", "O", "O", "O", "O", "O", "O", "O", "Ga", "Ga", "Ga", "Ga", "O", "O", "O", "O", "Ga", "Ga", "Ga", "Ga", "O", "O", "O", "O", "O", "O", "O", "O", "Ga", "Ga", "Ga", "Ga", "O", "O", "O", "O", "Ga", "Hf", "Hf", "O", "O", "O", "O", "H", "H", "Ga", "H", "H", "Hf", "Hf", "H", "H", "H", "H", "Hf", "Hf", "H", "H", "H", "H", "Hf", "Hf", "H", "H", "H", "H", "Hf", "Hf", "H", "H", "H", "H", "Hf", "Hf", "H", "H", "H", "H"], "cartesian_positions_angstrom": [[-2.941, -5.096, -16.885], [-3.182, -1.657, -16.712], [-1.3, -2.366, -16.713], [-4.878, -4.523, -16.674], [-1.206, -0.562, -16.291], [-2.615, -3.528, -15.68], [-3.05, -0.037, -15.561], [-7.945, -5.483, -15.136], [-6.15, -1.904, -15.114], [-6.517, -3.964, -15.007], [-4.128, -1.485, -14.976], [-2.115, -1.649, -14.934], [-4.338, -5.06, -14.471], [-4.761, -3.104, -14.278], [-7.798, -4.399, -13.319], [-1.278, -1.056, -13.188], [-3.184, -0.118, -13.048], [-3.042, -2.886, -13.058], [-6.244, -2.902, -12.898], [-5.762, -0.127, -12.679], [-3.777, -0.765, -12.602], [-1.558, -1.509, -11.114], [-7.593, -4.18, -11.108], [-4.55, -4.197, -11.012], [-4.508, -1.62, -10.958], [-3.087, -2.906, -10.807], [-5.997, -2.921, -10.818], [-7.608, -5.807, -10.051], [-4.568, -5.751, -10.007], [-3.037, -5.764, -9.036], [-6.096, -5.739, -9.032], [-6.089, -2.898, -8.934], [-3.009, -2.919, -8.921], [-4.551, -2.879, -7.866], [-1.509, -2.882, -7.834], [-3.041, -0.053, -7.039], [-6.075, -0.054, -7.038], [-4.557, -1.261, -7.041], [-1.518, -1.252, -7.037], [-4.557, -4.465, -6.926], [-7.593, -4.472, -6.907], [-3.039, -5.657, -5.078], [-6.074, -5.657, -5.078], [-3.038, -3.038, -4.931], [-6.076, -3.038, -4.931], [-7.596, -4.247, -4.864], [-4.557, -4.247, -4.864], [-6.076, -1.428, -4.054], [-3.038, -1.428, -4.054], [-4.557, -1.385, -3.02], [-1.519, -1.385, -3.02], [-7.596, -4.382, -2.931], [-4.557, -4.382, -2.931], [-6.076, -4.339, -1.897], [-3.038, -4.339, -1.897], [-4.557, -1.52, -1.087], [-1.519, -1.52, -1.087], [-3.038, -2.729, -1.02], [-6.076, -2.729, -1.02], [-3.038, -0.118, -0.913], [-6.076, -0.118, -0.913], [-4.557, -1.303, 0.913], [-1.519, -1.303, 0.913], [-7.596, -4.5, 1.02], [-4.557, -4.5, 1.02], [-6.076, -5.709, 1.087], [-3.038, -5.709, 1.087], [-4.557, -2.89, 1.897], [-1.519, -2.89, 1.897], [-3.038, -2.847, 2.931], [-6.076, -2.847, 2.931], [-3.038, -0.036, 3.02], [-6.076, -0.036, 3.02], [-4.557, -5.802, 4.054], [-7.596, -5.802, 4.054], [-3.038, -2.982, 4.864], [-6.076, -2.982, 4.864], [-7.596, -4.192, 4.931], [-4.557, -4.192, 4.931], [-1.52, -1.575, 5.09], [-4.557, -1.587, 5.082], [-6.084, -2.769, 6.894], [-3.033, -2.774, 6.907], [-3.063, -0.238, 6.99], [-6.053, -0.221, 6.998], [-1.517, -1.4, 7.106], [-4.562, -1.439, 7.099], [-6.111, -4.402, 7.684], [-3.013, -4.394, 7.732], [-4.58, -4.291, 8.724], [-7.581, -4.402, 8.85], [-1.489, -1.462, 9.035], [-4.586, -1.542, 9.237], [-7.596, -5.725, 10.171], [-4.642, -3.24, 10.437], [-1.552, -1.181, 10.86], [-3.172, -5.228, 11.011], [-5.968, -5.342, 11.076], [-3.069, -2.502, 11.338], [-5.963, -2.197, 11.536], [-4.395, -0.627, 12.549], [-4.833, -4.017, 12.556], [-2.954, -4.566, 12.849], [-7.182, -3.683, 13.064], [-1.249, -0.153, 13.285], [-4.661, -2.31, 13.418], [-6.187, -5.348, 13.499], [-2.819, -1.684, 13.63], [-6.543, -1.829, 14.019], [-5.816, -3.646, 14.625], [-4.397, -0.716, 14.696], [-1.765, -3.119, 14.891], [-0.242, -0.221, 15.088], [-5.251, -5.53, 15.326], [-3.732, -2.588, 15.322], [-2.956, -4.324, 16.114], [-1.48, -1.496, 16.106], [-3.412, -0.94, 16.469], [-4.92, -3.835, 16.417], [-6.879, -3.315, 16.744], [-5.328, -0.415, 16.837], [-4.605, -2.189, 17.524], [-6.115, -5.074, 17.529], [-8.047, -4.561, 17.9], [-6.536, -1.664, 17.906], [-2.392, -1.139, 18.215], [-3.916, -4.045, 18.217], [-3.134, -5.823, 19.018], [-1.661, -2.907, 18.997], [-3.594, -2.359, 19.313], [-5.113, -5.286, 19.317], [-7.044, -4.796, 19.675], [-5.549, -1.883, 19.68], [-4.828, -3.634, 20.404], [-3.248, -0.74, 20.402]]}, "structure_relaxed_in_r2scan": {"lattice_angstrom": [[-6.077, 0.0, 0.0], [-3.038, -5.808, 0.0], [1.849, 1.822, 37.803]], "species": ["Hf", "H", "Hf", "H", "H", "H", "Hf", "H", "H", "H", "H", "H", "O", "Hf", "Hf", "Hf", "O", "O", "O", "O", "H", "O", "O", "O", "O", "Ga", "Ga", "Ga", "Ga", "O", "O", "O", "O", "Ga", "Ga", "Ga", "Ga", "O", "O", "O", "O", "O", "O", "O", "O", "Ga", "Ga", "Ga", "Ga", "O", "O", "O", "O", "Ga", "Ga", "Ga", "Ga", "O", "O", "O", "O", "O", "O", "O", "O", "Ga", "Ga", "Ga", "Ga", "O", "O", "O", "O", "Ga", "Ga", "Ga", "Ga", "O", "O", "O", "O", "O", "O", "O", "O", "Ga", "Ga", "Ga", "Ga", "O", "O", "O", "O", "Ga", "Hf", "Hf", "O", "O", "O", "O", "H", "H", "Ga", "H", "H", "Hf", "Hf", "H", "H", "H", "H", "Hf", "Hf", "H", "H", "H", "H", "Hf", "Hf", "H", "H", "H", "H", "Hf", "Hf", "H", "H", "H", "H", "Hf", "Hf", "H", "H", "H", "H"], "cartesian_positions_angstrom": [[-2.893, -4.804, -17.093], [-3.186, -1.465, -16.799], [-1.255, -2.03, -16.885], [-4.814, -4.206, -16.632], [-0.962, -0.284, -16.21], [-2.589, -3.261, -15.927], [-3.067, 0.212, -15.726], [-8.011, -5.238, -15.278], [-6.212, -1.871, -15.106], [-6.532, -3.933, -14.827], [-4.076, -1.208, -14.73], [-2.12, -1.427, -15.113], [-4.566, -5.026, -14.251], [-4.792, -3.026, -14.278], [-7.729, -4.534, -13.239], [-1.437, -1.03, -13.219], [-3.171, -0.085, -12.489], [-2.941, -2.902, -13.075], [-6.219, -2.877, -12.837], [-5.854, -0.161, -12.648], [-3.752, -0.786, -12.101], [-1.532, -1.562, -11.019], [-7.622, -4.168, -10.994], [-4.542, -4.147, -10.911], [-4.503, -1.613, -10.84], [-3.064, -2.912, -10.782], [-6.015, -2.876, -10.835], [-7.617, -5.776, -9.991], [-4.577, -5.755, -10.034], [-3.064, -5.764, -8.983], [-6.083, -5.741, -8.98], [-6.091, -2.896, -8.891], [-3.004, -2.909, -8.857], [-4.555, -2.878, -7.867], [-1.502, -2.872, -7.815], [-3.038, -0.063, -7.036], [-6.079, -0.059, -7.036], [-4.56, -1.27, -6.982], [-1.518, -1.264, -6.945], [-4.559, -4.462, -6.874], [-7.592, -4.472, -6.864], [-3.038, -5.647, -5.04], [-6.076, -5.649, -5.04], [-3.038, -3.038, -4.931], [-6.076, -3.038, -4.931], [-7.596, -4.247, -4.864], [-4.557, -4.247, -4.864], [-6.076, -1.428, -4.054], [-3.038, -1.428, -4.054], [-4.557, -1.385, -3.02], [-1.519, -1.385, -3.02], [-7.596, -4.382, -2.931], [-4.557, -4.382, -2.931], [-6.076, -4.339, -1.897], [-3.038, -4.339, -1.897], [-4.557, -1.52, -1.087], [-1.519, -1.52, -1.087], [-3.038, -2.729, -1.02], [-6.076, -2.729, -1.02], [-3.038, -0.118, -0.913], [-6.076, -0.118, -0.913], [-4.557, -1.303, 0.913], [-1.519, -1.303, 0.913], [-7.596, -4.5, 1.02], [-4.557, -4.5, 1.02], [-6.076, -5.709, 1.087], [-3.038, -5.709, 1.087], [-4.557, -2.89, 1.897], [-1.519, -2.89, 1.897], [-3.038, -2.847, 2.931], [-6.076, -2.847, 2.931], [-3.038, -0.036, 3.02], [-6.076, -0.036, 3.02], [-4.557, -5.802, 4.054], [-7.596, -5.802, 4.054], [-3.038, -2.982, 4.864], [-6.076, -2.982, 4.864], [-7.596, -4.192, 4.931], [-4.557, -4.192, 4.931], [-1.518, -1.587, 5.038], [-4.554, -1.598, 5.035], [-6.081, -2.777, 6.849], [-3.028, -2.775, 6.862], [-3.061, -0.223, 6.925], [-6.042, -0.205, 6.911], [-1.51, -1.385, 7.078], [-4.558, -1.434, 7.154], [-6.104, -4.404, 7.686], [-3.004, -4.398, 7.712], [-4.564, -4.282, 8.686], [-7.582, -4.43, 8.813], [-1.455, -1.442, 8.951], [-4.591, -1.548, 9.172], [-7.587, -5.754, 10.169], [-4.596, -3.305, 10.458], [-1.517, -1.188, 10.788], [-3.166, -5.228, 10.992], [-5.936, -5.348, 10.993], [-3.001, -2.492, 11.2], [-5.931, -2.208, 11.48], [-4.394, -0.659, 12.482], [-4.842, -4.02, 12.531], [-3.003, -4.601, 12.877], [-7.217, -3.723, 13.026], [-1.28, -0.14, 13.279], [-4.713, -2.3, 13.443], [-6.239, -5.382, 13.498], [-2.815, -1.774, 13.572], [-6.636, -1.861, 13.992], [-5.88, -3.692, 14.604], [-4.462, -0.674, 14.679], [-1.843, -3.143, 14.859], [-0.318, -0.286, 15.1], [-5.368, -5.565, 15.328], [-3.819, -2.62, 15.317], [-3.071, -4.348, 16.064], [-1.604, -1.526, 16.077], [-3.515, -0.971, 16.467], [-5.062, -3.84, 16.4], [-7.029, -3.349, 16.742], [-5.457, -0.433, 16.856], [-4.781, -2.204, 17.522], [-6.285, -5.071, 17.509], [-8.254, -4.564, 17.889], [-6.734, -1.679, 17.89], [-2.607, -1.132, 18.232], [-4.126, -4.036, 18.235], [-3.366, -5.792, 18.996], [-1.944, -2.889, 18.932], [-3.866, -2.32, 19.33], [-5.364, -5.289, 19.327], [-7.322, -4.742, 19.677], [-5.803, -1.81, 19.676], [-5.192, -3.588, 20.33], [-3.552, -0.666, 20.39]]}}, {"contact_face": "(110)", "contact_strains_percent": [1.3, -5.7], "area_angstrom2": 70.6, "formula": "H70Ga69Hf41O112", "electron_barrier_eV": -0.06, "hole_barrier_eV": 4.25, "interface_energy_J_per_m2": -2.37, "k_mesh": [4, 4, 1], "largest_force_eV_per_angstrom": 0.081, "relaxation_settled": true, "thickest_mixed_layer_angstrom": 3.3, "contact_atoms": 111, "contact_atoms_over_3.6_angstrom_from_the_semiconductors": 54, "structure_from_the_learned_potential": {"lattice_angstrom": [[3.038, 5.808, 0.0], [-9.115, 5.808, 0.0], [-0.53, 1.636, 42.469]], "species": ["Hf", "Hf", "Hf", "Hf", "Hf", "Hf", "Hf", "H", "H", "H", "H", "H", "H", "H", "H", "H", "H", "Ga", "H", "H", "H", "Hf", "Hf", "Hf", "Hf", "Hf", "O", "O", "O", "Hf", "O", "O", "O", "O", "H", "O", "O", "O", "O", "O", "O", "O", "O", "Ga", "Ga", "Ga", "Ga", "Ga", "Ga", "Ga", "Ga", "O", "O", "O", "O", "O", "O", "O", "O", "Ga", "Ga", "Ga", "Ga", "Ga", "Ga", "Ga", "Ga", "O", "O", "O", "O", "O", "O", "O", "O", "O", "O", "O", "O", "O", "O", "O", "O", "Ga", "Ga", "Ga", "Ga", "Ga", "Ga", "Ga", "Ga", "O", "O", "O", "O", "O", "O", "O", "O", "Ga", "Ga", "Ga", "Ga", "Ga", "Ga", "Ga", "Ga", "O", "O", "O", "O", "O", "O", "O", "O", "O", "O", "O", "O", "O", "O", "O", "O", "Ga", "Ga", "Ga", "Ga", "Ga", "Ga", "Ga", "Ga", "O", "O", "O", "O", "O", "O", "O", "O", "Ga", "Ga", "Ga", "Ga", "Ga", "Ga", "Ga", "Ga", "O", "O", "O", "O", "O", "O", "O", "O", "O", "O", "O", "O", "O", "O", "O", "O", "Ga", "Ga", "Ga", "Ga", "Ga", "Ga", "Ga", "Ga", "O", "O", "O", "O", "O", "O", "O", "O", "Ga", "Ga", "Ga", "Ga", "Ga", "Ga", "Ga", "Ga", "O", "O", "O", "O", "O", "O", "O", "O", "O", "O", "O", "Ga", "O", "O", "Hf", "O", "Hf", "Hf", "Hf", "O", "Ga", "H", "H", "H", "O", "Hf", "Ga", "O", "Hf", "Hf", "Ga", "H", "H", "H", "H", "H", "H", "H", "H", "H", "H", "H", "Hf", "Hf", "Hf", "Hf", "Hf", "Hf", "Hf", "H", "H", "H", "H", "H", "H", "H", "H", "H", "H", "H", "H", "H", "H", "Hf", "Hf", "Hf", "Hf", "Hf", "Hf", "Hf", "H", "H", "H", "H", "H", "H", "H", "H", "H", "H", "H", "H", "H", "H", "Hf", "Hf", "Hf", "Hf", "Hf", "Hf", "Hf", "H", "H", "H", "H", "H", "H", "H", "H", "H", "H", "H", "H", "H", "H"], "cartesian_positions_angstrom": [[-3.521, 5.129, -16.636], [-1.25, 2.224, -16.563], [-0.87, 6.486, -16.585], [-8.119, 5.685, -16.525], [-5.668, 7.476, -16.459], [-3.006, 8.93, -16.45], [1.391, 4.151, -16.42], [0.98, 6.246, -15.942], [-1.715, 4.781, -15.922], [-2.632, 6.951, -15.8], [-6.855, 4.571, -15.353], [-0.174, 3.268, -15.382], [0.072, 1.203, -15.303], [-6.944, 8.517, -15.245], [-6.892, 6.514, -15.246], [-4.674, 5.999, -15.282], [-6.222, 10.507, -15.143], [-3.504, 2.953, -15.124], [-4.39, 8.366, -15.05], [0.663, 4.714, -14.674], [-0.94, 6.085, -14.726], [-1.254, 4.31, -14.013], [-4.559, 9.912, -13.55], [-7.599, 7.351, -13.551], [-4.535, 4.698, -13.251], [-1.518, 7.252, -13.194], [-6.265, 5.72, -13.144], [-2.775, 5.64, -13.179], [-8.853, 5.788, -13.023], [1.556, 4.849, -12.904], [0.173, 3.08, -12.928], [-6.236, 8.876, -12.905], [-2.902, 8.832, -12.861], [-0.129, 5.834, -12.732], [-3.201, 2.976, -12.594], [-7.583, 7.41, -11.178], [-4.57, 10.014, -11.144], [-4.556, 4.347, -11.091], [-1.576, 7.401, -11.031], [-4.547, 7.428, -11.0], [-1.504, 1.567, -10.992], [-1.511, 4.174, -11.001], [1.54, 4.291, -10.928], [-0.057, 2.857, -10.866], [-6.04, 8.638, -10.824], [-2.975, 2.9, -10.835], [-3.084, 8.716, -10.81], [-7.589, 5.807, -10.147], [-1.525, 5.762, -10.046], [-4.557, 5.878, -9.991], [1.527, 5.891, -9.88], [-6.119, 5.852, -9.06], [-9.036, 5.849, -9.029], [-3.026, 5.858, -9.014], [-0.041, 5.87, -8.996], [0.013, 2.88, -8.955], [-6.075, 8.709, -8.941], [-3.054, 2.9, -8.948], [-3.039, 8.745, -8.932], [-1.515, 2.928, -7.878], [1.517, 2.919, -7.87], [-4.56, 8.742, -7.85], [-4.559, 2.924, -7.855], [-6.084, 5.753, -7.05], [-6.059, 11.56, -7.036], [-3.038, 5.748, -7.038], [-0.01, 5.748, -7.027], [1.526, 4.558, -7.077], [-4.563, 4.552, -7.048], [-1.521, 4.533, -7.028], [-4.554, 10.346, -7.001], [-1.513, 1.337, -6.94], [-4.562, 7.146, -6.93], [-7.59, 7.151, -6.91], [-1.523, 7.151, -6.907], [-3.04, 5.957, -5.082], [0.006, 5.957, -5.082], [-6.073, 5.96, -5.082], [-0.007, 0.151, -5.082], [-3.038, 8.578, -4.931], [-3.038, 2.77, -4.931], [-6.076, 8.578, -4.931], [0.0, 2.77, -4.931], [-1.519, 7.369, -4.864], [-1.519, 1.561, -4.864], [-4.557, 7.369, -4.864], [-7.596, 7.369, -4.864], [-3.038, 4.38, -4.054], [0.0, 4.38, -4.054], [-6.076, 4.38, -4.054], [-6.076, 10.188, -4.054], [-1.519, 4.423, -3.02], [1.519, 4.423, -3.02], [-4.557, 4.423, -3.02], [-4.557, 10.231, -3.02], [-1.519, 7.234, -2.931], [-1.519, 1.426, -2.931], [-4.557, 7.234, -2.931], [-7.596, 7.234, -2.931], [0.0, 7.276, -1.897], [0.0, 1.469, -1.897], [-3.038, 7.276, -1.897], [-6.076, 7.276, -1.897], [-1.519, 4.288, -1.087], [1.519, 4.288, -1.087], [-4.557, 4.288, -1.087], [-4.557, 10.096, -1.087], [0.0, 3.079, -1.02], [-6.076, 8.886, -1.02], [-3.038, 3.079, -1.02], [-3.038, 8.886, -1.02], [0.0, 5.69, -0.913], [-6.076, 11.498, -0.913], [-3.038, 5.69, -0.913], [-6.076, 5.69, -0.913], [-1.519, 4.504, 0.913], [1.519, 4.504, 0.913], [-4.557, 4.504, 0.913], [-4.557, 10.312, 0.913], [-1.519, 7.116, 1.02], [-1.519, 1.308, 1.02], [-4.557, 7.116, 1.02], [-7.596, 7.116, 1.02], [0.0, 5.907, 1.087], [0.0, 0.099, 1.087], [-3.038, 5.907, 1.087], [-6.076, 5.907, 1.087], [-1.519, 2.918, 1.897], [1.519, 2.918, 1.897], [-4.557, 2.918, 1.897], [-4.557, 8.726, 1.897], [0.0, 2.961, 2.931], [-6.076, 8.769, 2.931], [-3.038, 2.961, 2.931], [-3.038, 8.769, 2.931], [0.0, 5.772, 3.02], [-6.076, 11.58, 3.02], [-3.038, 5.772, 3.02], [-6.076, 5.772, 3.02], [1.519, 5.814, 4.054], [-7.596, 5.814, 4.054], [-1.519, 5.814, 4.054], [-4.557, 5.814, 4.054], [0.0, 2.826, 4.864], [-6.076, 8.634, 4.864], [-3.038, 2.826, 4.864], [-3.038, 8.634, 4.864], [-7.596, 7.424, 4.931], [-4.557, 7.424, 4.931], [-1.519, 1.616, 4.931], [-1.519, 7.424, 4.931], [1.511, 4.24, 5.092], [-4.562, 10.042, 5.081], [-1.51, 4.234, 5.084], [-4.554, 4.236, 5.074], [-6.092, 8.865, 6.909], [-3.036, 3.036, 6.915], [-3.035, 8.862, 6.919], [0.01, 3.037, 6.946], [-6.091, 5.635, 7.019], [-3.022, 5.656, 7.023], [-6.084, 11.466, 7.052], [0.005, 5.654, 7.062], [-4.546, 4.449, 7.014], [-1.509, 4.44, 7.036], [-4.576, 10.252, 7.038], [1.516, 4.451, 7.064], [-6.104, 7.266, 7.807], [-2.996, 7.272, 7.849], [-0.016, 7.277, 7.898], [-0.015, 1.46, 7.903], [-4.575, 7.302, 8.845], [-7.572, 7.254, 8.96], [-1.54, 1.438, 8.977], [-4.537, 4.34, 8.974], [-1.518, 7.328, 8.999], [-1.513, 4.342, 8.994], [-4.588, 10.162, 9.039], [1.548, 4.306, 9.089], [-6.059, 4.286, 9.939], [-3.029, 4.466, 9.989], [-0.016, 4.346, 10.039], [-6.064, 10.185, 10.12], [-4.487, 7.301, 10.69], [-7.668, 7.384, 10.829], [-1.554, 1.494, 10.869], [-1.597, 7.342, 10.953], [-3.091, 6.024, 10.984], [-0.044, 2.756, 10.987], [-3.103, 8.605, 11.022], [-2.972, 2.907, 11.064], [-5.924, 5.825, 11.069], [-0.101, 5.877, 11.11], [0.011, 0.152, 11.121], [-5.994, 8.54, 11.141], [-7.416, 7.132, 12.748], [-1.35, 7.334, 12.847], [-1.736, 1.322, 12.84], [-2.478, 3.512, 12.941], [1.614, 4.461, 13.084], [-4.46, 4.191, 13.133], [-6.022, 5.358, 13.05], [-4.788, 10.186, 13.228], [-0.245, 5.784, 13.345], [-0.052, 0.297, 13.424], [-6.271, 8.749, 13.47], [-5.003, 6.955, 13.884], [-1.893, 8.542, 14.389], [-0.17, 2.072, 14.438], [-3.076, 2.689, 14.843], [-7.736, 6.137, 14.883], [-1.855, 5.892, 14.869], [-3.731, 6.705, 15.498], [1.368, 5.062, 15.782], [-4.013, 4.748, 15.852], [-1.953, 4.093, 15.81], [0.482, 1.554, 16.151], [-6.187, 8.833, 16.35], [-0.786, 2.84, 16.959], [-7.63, 5.99, 17.061], [-2.593, 7.474, 17.093], [-0.17, 6.948, 17.196], [-0.917, 0.698, 17.252], [-0.611, 4.868, 17.239], [-4.852, 9.88, 17.234], [-2.626, 5.336, 17.266], [-3.026, 3.159, 17.25], [-5.799, 4.04, 17.241], [-4.628, 6.566, 17.46], [-4.188, 4.543, 18.148], [-3.788, 8.583, 18.235], [0.602, 3.676, 18.295], [-5.923, 11.042, 18.344], [-6.401, 6.933, 18.345], [-1.984, 1.984, 18.397], [-1.47, 6.213, 18.409], [-5.266, 5.696, 19.506], [-7.443, 8.194, 19.554], [-0.47, 4.89, 19.584], [-2.672, 7.413, 19.547], [-4.828, 9.825, 19.558], [-0.889, 0.724, 19.606], [-3.122, 3.299, 19.525], [-7.678, 6.111, 19.67], [-0.661, 2.852, 19.695], [-2.9, 5.317, 19.609], [-5.072, 7.782, 19.631], [1.888, 4.454, 19.666], [-0.205, 7.01, 19.738], [-5.477, 3.655, 19.548], [-6.557, 4.86, 20.834], [0.39, 1.57, 20.9], [-1.802, 4.082, 20.858], [-3.962, 6.552, 20.844], [-6.146, 9.03, 20.858], [0.84, 5.709, 20.887], [-1.362, 8.246, 20.838], [-5.482, 3.653, 22.056], [-7.647, 6.106, 22.074], [-0.696, 2.824, 22.075], [-2.889, 5.315, 22.059], [-5.068, 7.788, 22.049], [1.912, 4.465, 22.097], [-0.281, 6.968, 22.053], [-4.851, 9.885, 22.145], [-0.899, 0.725, 22.181], [-3.099, 3.234, 22.168], [-5.274, 5.724, 22.148], [-7.43, 8.213, 22.189], [-0.471, 4.87, 22.173], [-2.652, 7.387, 22.154], [-3.775, 8.659, 23.325], [-5.908, 11.105, 23.415], [-1.998, 1.958, 23.345], [-4.187, 4.499, 23.364], [-6.359, 6.951, 23.376], [0.605, 3.647, 23.408], [-1.565, 6.092, 23.356], [-2.688, 7.384, 24.494], [-4.833, 9.869, 24.641], [-0.915, 0.736, 24.625], [-3.131, 3.191, 24.54], [-5.295, 5.716, 24.633], [-7.406, 8.213, 24.612], [-0.496, 4.872, 24.668], [-5.16, 7.905, 24.66], [1.871, 4.5, 24.734], [-0.265, 6.911, 24.666], [-5.49, 3.635, 24.646], [-7.578, 6.069, 24.729], [-0.662, 2.735, 24.686], [-2.878, 5.309, 24.696]]}, "structure_relaxed_in_r2scan": {"lattice_angstrom": [[3.038, 5.808, 0.0], [-9.115, 5.808, 0.0], [-0.518, 1.684, 42.471]], "species": ["Hf", "Hf", "Hf", "Hf", "Hf", "Hf", "Hf", "H", "H", "H", "H", "H", "H", "H", "H", "H", "H", "Ga", "H", "H", "H", "Hf", "Hf", "Hf", "Hf", "Hf", "O", "O", "O", "Hf", "O", "O", "O", "O", "H", "O", "O", "O", "O", "O", "O", "O", "O", "Ga", "Ga", "Ga", "Ga", "Ga", "Ga", "Ga", "Ga", "O", "O", "O", "O", "O", "O", "O", "O", "Ga", "Ga", "Ga", "Ga", "Ga", "Ga", "Ga", "Ga", "O", "O", "O", "O", "O", "O", "O", "O", "O", "O", "O", "O", "O", "O", "O", "O", "Ga", "Ga", "Ga", "Ga", "Ga", "Ga", "Ga", "Ga", "O", "O", "O", "O", "O", "O", "O", "O", "Ga", "Ga", "Ga", "Ga", "Ga", "Ga", "Ga", "Ga", "O", "O", "O", "O", "O", "O", "O", "O", "O", "O", "O", "O", "O", "O", "O", "O", "Ga", "Ga", "Ga", "Ga", "Ga", "Ga", "Ga", "Ga", "O", "O", "O", "O", "O", "O", "O", "O", "Ga", "Ga", "Ga", "Ga", "Ga", "Ga", "Ga", "Ga", "O", "O", "O", "O", "O", "O", "O", "O", "O", "O", "O", "O", "O", "O", "O", "O", "Ga", "Ga", "Ga", "Ga", "Ga", "Ga", "Ga", "Ga", "O", "O", "O", "O", "O", "O", "O", "O", "Ga", "Ga", "Ga", "Ga", "Ga", "Ga", "Ga", "Ga", "O", "O", "O", "O", "O", "O", "O", "O", "O", "O", "O", "Ga", "O", "O", "Hf", "O", "Hf", "Hf", "Hf", "O", "Ga", "H", "H", "H", "O", "Hf", "Ga", "O", "Hf", "Hf", "Ga", "H", "H", "H", "H", "H", "H", "H", "H", "H", "H", "H", "Hf", "Hf", "Hf", "Hf", "Hf", "Hf", "Hf", "H", "H", "H", "H", "H", "H", "H", "H", "H", "H", "H", "H", "H", "H", "Hf", "Hf", "Hf", "Hf", "Hf", "Hf", "Hf", "H", "H", "H", "H", "H", "H", "H", "H", "H", "H", "H", "H", "H", "H", "Hf", "Hf", "Hf", "Hf", "Hf", "Hf", "Hf", "H", "H", "H", "H", "H", "H", "H", "H", "H", "H", "H", "H", "H", "H"], "cartesian_positions_angstrom": [[-3.525, 5.098, -16.617], [-1.22, 2.176, -16.536], [-0.873, 6.506, -16.56], [-8.134, 5.623, -16.495], [-5.666, 7.511, -16.469], [-2.99, 8.917, -16.439], [1.338, 4.177, -16.394], [0.966, 6.226, -15.955], [-1.787, 4.956, -15.83], [-2.67, 6.951, -15.89], [-6.83, 4.575, -15.378], [-0.241, 3.332, -15.432], [0.084, 1.187, -15.305], [-6.968, 8.53, -15.265], [-6.889, 6.55, -15.281], [-4.658, 5.989, -15.267], [-6.241, 10.512, -15.14], [-3.432, 2.932, -15.078], [-4.401, 8.363, -15.041], [0.669, 4.677, -14.639], [-0.947, 6.178, -14.667], [-1.256, 4.377, -14.04], [-4.534, 9.944, -13.616], [-7.608, 7.301, -13.588], [-4.532, 4.732, -13.32], [-1.464, 7.263, -13.123], [-6.262, 5.742, -13.161], [-2.761, 5.649, -13.13], [-8.876, 5.798, -12.973], [1.573, 4.804, -12.918], [0.148, 3.071, -12.901], [-6.228, 8.856, -12.884], [-2.87, 8.843, -12.805], [-0.089, 5.822, -12.669], [-3.169, 2.91, -12.502], [-7.58, 7.413, -11.103], [-4.571, 10.029, -11.062], [-4.556, 4.352, -11.048], [-1.595, 7.397, -10.93], [-4.546, 7.447, -10.94], [-1.497, 1.582, -10.903], [-1.51, 4.166, -10.896], [1.554, 4.275, -10.897], [-0.053, 2.856, -10.895], [-6.037, 8.651, -10.854], [-2.984, 2.902, -10.817], [-3.078, 8.752, -10.818], [-7.596, 5.82, -10.11], [-1.53, 5.765, -10.008], [-4.558, 5.879, -9.988], [1.527, 5.871, -9.889], [-6.113, 5.854, -9.007], [-9.051, 5.84, -8.974], [-3.041, 5.849, -8.958], [-0.028, 5.856, -8.948], [0.021, 2.884, -8.921], [-6.075, 8.708, -8.914], [-3.057, 2.902, -8.896], [-3.037, 8.754, -8.894], [-1.506, 2.926, -7.884], [1.523, 2.92, -7.869], [-4.563, 8.742, -7.857], [-4.564, 2.926, -7.842], [-6.085, 5.746, -7.052], [-6.06, 11.55, -7.033], [-3.04, 5.735, -7.032], [-0.005, 5.735, -7.022], [1.528, 4.537, -6.995], [-4.567, 4.538, -6.969], [-1.52, 4.52, -6.97], [-4.554, 10.334, -6.949], [-1.513, 1.34, -6.888], [-4.563, 7.151, -6.883], [-7.589, 7.151, -6.869], [-1.525, 7.148, -6.864], [-3.038, 5.965, -5.043], [0.004, 5.965, -5.043], [-6.075, 5.968, -5.042], [-0.004, 0.16, -5.042], [-3.038, 8.578, -4.931], [-3.038, 2.77, -4.931], [-6.076, 8.578, -4.931], [0.0, 2.77, -4.931], [-1.519, 7.369, -4.864], [-1.519, 1.561, -4.864], [-4.557, 7.369, -4.864], [-7.596, 7.369, -4.864], [-3.038, 4.38, -4.054], [0.0, 4.38, -4.054], [-6.076, 4.38, -4.054], [-6.076, 10.188, -4.054], [-1.519, 4.423, -3.02], [1.519, 4.423, -3.02], [-4.557, 4.423, -3.02], [-4.557, 10.231, -3.02], [-1.519, 7.234, -2.931], [-1.519, 1.426, -2.931], [-4.557, 7.234, -2.931], [-7.596, 7.234, -2.931], [0.0, 7.276, -1.897], [0.0, 1.469, -1.897], [-3.038, 7.276, -1.897], [-6.076, 7.276, -1.897], [-1.519, 4.288, -1.087], [1.519, 4.288, -1.087], [-4.557, 4.288, -1.087], [-4.557, 10.096, -1.087], [0.0, 3.079, -1.02], [-6.076, 8.886, -1.02], [-3.038, 3.079, -1.02], [-3.038, 8.886, -1.02], [0.0, 5.69, -0.913], [-6.076, 11.498, -0.913], [-3.038, 5.69, -0.913], [-6.076, 5.69, -0.913], [-1.519, 4.504, 0.913], [1.519, 4.504, 0.913], [-4.557, 4.504, 0.913], [-4.557, 10.312, 0.913], [-1.519, 7.116, 1.02], [-1.519, 1.308, 1.02], [-4.557, 7.116, 1.02], [-7.596, 7.116, 1.02], [0.0, 5.907, 1.087], [0.0, 0.099, 1.087], [-3.038, 5.907, 1.087], [-6.076, 5.907, 1.087], [-1.519, 2.918, 1.897], [1.519, 2.918, 1.897], [-4.557, 2.918, 1.897], [-4.557, 8.726, 1.897], [0.0, 2.961, 2.931], [-6.076, 8.769, 2.931], [-3.038, 2.961, 2.931], [-3.038, 8.769, 2.931], [0.0, 5.772, 3.02], [-6.076, 11.58, 3.02], [-3.038, 5.772, 3.02], [-6.076, 5.772, 3.02], [1.519, 5.814, 4.054], [-7.596, 5.814, 4.054], [-1.519, 5.814, 4.054], [-4.557, 5.814, 4.054], [0.0, 2.826, 4.864], [-6.076, 8.634, 4.864], [-3.038, 2.826, 4.864], [-3.038, 8.634, 4.864], [-7.596, 7.424, 4.931], [-4.557, 7.424, 4.931], [-1.519, 1.616, 4.931], [-1.519, 7.424, 4.931], [1.512, 4.23, 5.053], [-4.564, 10.032, 5.044], [-1.511, 4.224, 5.045], [-4.553, 4.224, 5.037], [-6.09, 8.856, 6.869], [-3.037, 3.028, 6.875], [-3.036, 8.849, 6.874], [0.01, 3.024, 6.902], [-6.091, 5.634, 6.942], [-3.025, 5.649, 6.956], [-6.078, 11.462, 7.0], [0.006, 5.648, 6.996], [-4.55, 4.443, 7.016], [-1.511, 4.434, 7.035], [-4.57, 10.246, 7.043], [1.519, 4.447, 7.067], [-6.109, 7.248, 7.784], [-2.997, 7.251, 7.836], [-0.013, 7.258, 7.881], [-0.014, 1.446, 7.901], [-4.58, 7.281, 8.794], [-7.568, 7.232, 8.923], [-1.541, 1.414, 8.937], [-4.55, 4.332, 8.945], [-1.517, 7.302, 8.943], [-1.518, 4.314, 8.957], [-4.569, 10.152, 9.007], [1.549, 4.289, 9.038], [-6.052, 4.27, 9.967], [-3.033, 4.39, 9.986], [-0.017, 4.306, 10.024], [-6.06, 10.142, 10.095], [-4.492, 7.255, 10.653], [-7.658, 7.329, 10.828], [-1.57, 1.43, 10.868], [-1.587, 7.28, 10.945], [-3.097, 5.99, 10.882], [-0.039, 2.697, 10.908], [-3.102, 8.544, 10.955], [-3.004, 2.827, 11.014], [-5.932, 5.801, 11.088], [-0.076, 5.844, 11.046], [0.022, 0.114, 11.065], [-5.984, 8.497, 11.066], [-7.42, 7.136, 12.731], [-1.415, 7.187, 12.81], [-1.738, 1.293, 12.813], [-2.463, 3.51, 12.954], [1.642, 4.427, 13.065], [-4.505, 4.139, 13.058], [-6.009, 5.357, 13.123], [-4.771, 10.176, 13.218], [-0.247, 5.679, 13.402], [-0.062, 0.291, 13.445], [-6.228, 8.733, 13.481], [-4.994, 6.957, 13.927], [-1.9, 8.414, 14.281], [-0.214, 2.059, 14.375], [-3.067, 2.735, 14.642], [-7.75, 6.201, 14.877], [-1.69, 5.901, 14.942], [-3.791, 6.745, 15.634], [1.455, 4.996, 15.83], [-3.945, 4.762, 15.774], [-1.934, 4.173, 15.91], [0.483, 1.679, 16.101], [-6.111, 8.792, 16.374], [-0.782, 2.894, 17.005], [-7.66, 6.133, 17.08], [-2.678, 7.508, 17.187], [-0.225, 7.017, 17.205], [-0.853, 0.804, 17.24], [-0.605, 4.955, 17.282], [-4.823, 9.967, 17.217], [-2.638, 5.373, 17.28], [-3.014, 3.213, 17.294], [-5.691, 3.797, 17.058], [-5.234, 5.981, 17.15], [-4.266, 4.542, 18.124], [-3.786, 8.74, 18.303], [0.625, 3.767, 18.333], [-5.93, 11.108, 18.334], [-6.362, 6.968, 18.362], [-1.978, 2.007, 18.392], [-1.54, 6.295, 18.436], [-5.229, 5.737, 19.516], [-7.442, 8.266, 19.564], [-0.498, 4.97, 19.583], [-2.706, 7.481, 19.58], [-4.856, 9.905, 19.59], [-0.875, 0.765, 19.612], [-3.086, 3.324, 19.521], [-7.671, 6.173, 19.691], [-0.642, 2.89, 19.701], [-2.915, 5.349, 19.644], [-5.082, 7.829, 19.67], [1.897, 4.509, 19.702], [-0.214, 7.059, 19.735], [-5.455, 3.717, 19.613], [-6.561, 4.924, 20.849], [0.394, 1.621, 20.899], [-1.799, 4.131, 20.858], [-3.966, 6.596, 20.852], [-6.133, 9.072, 20.883], [0.828, 5.758, 20.875], [-1.357, 8.29, 20.844], [-5.464, 3.7, 22.066], [-7.642, 6.153, 22.098], [-0.691, 2.865, 22.087], [-2.881, 5.356, 22.064], [-5.056, 7.836, 22.081], [1.898, 4.512, 22.103], [-0.282, 7.01, 22.072], [-4.842, 9.924, 22.176], [-0.9, 0.77, 22.194], [-3.079, 3.27, 22.176], [-5.262, 5.763, 22.175], [-7.425, 8.248, 22.216], [-0.482, 4.924, 22.185], [-2.656, 7.427, 22.159], [-3.753, 8.702, 23.352], [-5.91, 11.139, 23.435], [-1.992, 2.0, 23.373], [-4.168, 4.528, 23.381], [-6.352, 6.992, 23.41], [0.607, 3.686, 23.434], [-1.569, 6.141, 23.389], [-2.675, 7.421, 24.522], [-4.824, 9.908, 24.633], [-0.913, 0.759, 24.646], [-3.102, 3.242, 24.573], [-5.274, 5.745, 24.622], [-7.412, 8.256, 24.63], [-0.501, 4.918, 24.66], [-5.148, 7.94, 24.697], [1.833, 4.549, 24.761], [-0.278, 6.958, 24.681], [-5.452, 3.68, 24.667], [-7.569, 6.108, 24.734], [-0.624, 2.746, 24.71], [-2.862, 5.352, 24.724]]}}, {"contact_face": "(211)", "contact_strains_percent": [5.0, -5.2], "area_angstrom2": 35.3, "formula": "H32Ga31Hf19O52", "electron_barrier_eV": -0.13, "hole_barrier_eV": 4.31, "interface_energy_J_per_m2": -2.68, "rough_electron_barriers_at_the_semiconductors_upper_and_lower_faces_from_the_field_in_its_middle_eV": [-0.24, -0.01], "k_mesh": [6, 6, 1], "largest_force_eV_per_angstrom": 0.093, "relaxation_settled": true, "thickest_mixed_layer_angstrom": 1.4, "contact_atoms": 51, "contact_atoms_over_3.6_angstrom_from_the_semiconductors": 26, "structure_from_the_learned_potential": {"lattice_angstrom": [[-6.077, 0.0, 0.0], [-3.038, -5.808, 0.0], [-2.846, 0.721, 38.59]], "species": ["H", "H", "Hf", "Hf", "H", "H", "H", "Hf", "Hf", "H", "H", "H", "H", "Hf", "H", "O", "O", "Hf", "Hf", "O", "O", "Ga", "Ga", "O", "O", "O", "O", "Ga", "Ga", "Ga", "Ga", "O", "O", "O", "O", "O", "O", "O", "O", "Ga", "Ga", "Ga", "Ga", "O", "O", "O", "O", "Ga", "Ga", "Ga", "Ga", "O", "O", "O", "O", "O", "O", "O", "O", "Ga", "Ga", "Ga", "Ga", "O", "O", "O", "O", "Ga", "Ga", "Ga", "Ga", "O", "O", "O", "O", "O", "O", "O", "Ga", "Ga", "O", "Ga", "Ga", "O", "O", "O", "O", "Ga", "Ga", "Ga", "O", "Ga", "O", "O", "O", "O", "Hf", "O", "O", "O", "Hf", "Ga", "H", "H", "H", "H", "Hf", "Hf", "H", "H", "H", "H", "Hf", "Hf", "H", "H", "H", "H", "Hf", "Hf", "H", "H", "H", "H", "Hf", "Hf", "H", "H", "H", "H", "Hf", "Hf", "H", "H"], "cartesian_positions_angstrom": [[-2.575, -4.066, -16.042], [-1.028, -1.178, -16.047], [-5.162, -1.685, -15.738], [-6.705, -4.618, -15.683], [-3.223, -2.182, -15.345], [-4.758, -5.12, -15.327], [-5.535, -3.321, -14.713], [-1.996, -0.976, -14.214], [-3.612, -3.806, -14.208], [-7.737, -4.37, -13.951], [-6.054, -1.539, -13.894], [-2.334, -2.7, -13.119], [-3.741, -5.515, -13.109], [-4.792, -0.273, -13.004], [-2.921, -0.495, -12.547], [-4.655, -3.26, -12.453], [-7.626, -4.402, -11.186], [-3.062, -2.816, -11.148], [-6.055, -3.0, -11.012], [-4.65, -1.356, -10.98], [-1.436, -1.606, -10.968], [-4.558, -5.441, -10.18], [-7.622, -5.742, -9.774], [-3.03, -2.926, -9.031], [-6.018, -5.822, -8.979], [-6.048, -2.956, -8.964], [-3.129, -5.788, -8.951], [-1.523, -2.858, -7.88], [-4.519, -2.912, -7.867], [-3.025, -0.066, -7.036], [-6.092, -0.076, -7.025], [-4.553, -1.281, -7.066], [-1.523, -1.304, -6.957], [-7.597, -4.464, -6.95], [-4.552, -4.469, -6.895], [-3.026, -5.657, -5.079], [-6.085, -5.656, -5.083], [-3.038, -3.038, -4.931], [-6.076, -3.038, -4.931], [-7.596, -4.247, -4.864], [-4.557, -4.247, -4.864], [-6.076, -1.428, -4.054], [-3.038, -1.428, -4.054], [-4.557, -1.385, -3.02], [-1.519, -1.385, -3.02], [-7.596, -4.382, -2.931], [-4.557, -4.382, -2.931], [-6.076, -4.339, -1.897], [-3.038, -4.339, -1.897], [-4.557, -1.52, -1.087], [-1.519, -1.52, -1.087], [-3.038, -2.729, -1.02], [-6.076, -2.729, -1.02], [-3.038, -0.118, -0.913], [-6.076, -0.118, -0.913], [-4.557, -1.303, 0.913], [-1.519, -1.303, 0.913], [-7.596, -4.5, 1.02], [-4.557, -4.5, 1.02], [-6.076, -5.709, 1.087], [-3.038, -5.709, 1.087], [-4.557, -2.89, 1.897], [-1.519, -2.89, 1.897], [-3.038, -2.847, 2.931], [-6.076, -2.847, 2.931], [-3.038, -0.036, 3.02], [-6.076, -0.036, 3.02], [-4.557, -5.802, 4.054], [-7.596, -5.802, 4.054], [-3.038, -2.982, 4.864], [-6.076, -2.982, 4.864], [-7.596, -4.192, 4.931], [-4.557, -4.192, 4.931], [-1.526, -1.57, 5.084], [-4.55, -1.574, 5.084], [-6.084, -2.77, 6.918], [-3.029, -2.75, 6.944], [-6.068, -0.146, 6.979], [-1.507, -1.351, 7.03], [-4.574, -1.369, 7.035], [-3.05, -0.167, 7.114], [-3.008, -4.359, 7.84], [-6.104, -4.328, 7.906], [-4.531, -4.336, 8.899], [-7.624, -4.338, 9.009], [-1.445, -1.481, 9.014], [-4.638, -1.445, 9.033], [-3.037, -1.481, 9.846], [-6.088, -1.396, 10.16], [-4.518, -4.204, 10.756], [-6.021, -5.721, 10.923], [-7.614, -4.162, 10.938], [-6.024, -3.066, 11.0], [-3.062, -2.942, 11.04], [-3.156, -5.627, 11.22], [-7.533, -4.593, 12.855], [-2.91, -0.449, 12.868], [-1.242, -1.569, 13.156], [-4.753, -4.771, 13.482], [-4.51, -1.39, 13.516], [-9.047, -5.78, 13.628], [-7.534, -3.081, 14.365], [-5.291, -2.916, 14.889], [-2.596, -0.619, 14.945], [-6.037, -1.155, 15.387], [-7.414, -5.346, 15.433], [-5.499, -4.58, 15.668], [-4.121, -1.629, 15.671], [-3.595, -5.15, 15.869], [-2.194, -2.126, 16.23], [-4.286, -3.338, 16.76], [-2.818, -0.397, 16.896], [-2.311, -3.924, 16.898], [-0.874, -0.934, 17.159], [-6.481, -4.356, 17.454], [-4.978, -1.442, 17.49], [-8.745, -5.479, 18.193], [-7.269, -2.635, 18.204], [-5.3, -3.105, 18.563], [-3.784, -0.192, 18.611], [-1.856, -0.736, 18.935], [-3.329, -3.637, 18.822], [-4.104, -1.876, 19.674], [-5.609, -4.765, 19.675], [-3.658, -5.277, 19.978], [-2.17, -2.417, 19.985], [-6.298, -2.919, 20.339], [-4.782, -0.017, 20.37], [-2.481, -4.06, 21.111], [-0.959, -1.148, 21.061], [-5.11, -1.682, 21.459], [-6.612, -4.584, 21.45], [-4.666, -5.102, 21.759], [-3.173, -2.224, 21.776]]}, "structure_relaxed_in_r2scan": {"lattice_angstrom": [[-6.077, 0.0, 0.0], [-3.038, -5.808, 0.0], [-2.587, 0.581, 38.646]], "species": ["H", "H", "Hf", "Hf", "H", "H", "H", "Hf", "Hf", "H", "H", "H", "H", "Hf", "H", "O", "O", "Hf", "Hf", "O", "O", "Ga", "Ga", "O", "O", "O", "O", "Ga", "Ga", "Ga", "Ga", "O", "O", "O", "O", "O", "O", "O", "O", "Ga", "Ga", "Ga", "Ga", "O", "O", "O", "O", "Ga", "Ga", "Ga", "Ga", "O", "O", "O", "O", "O", "O", "O", "O", "Ga", "Ga", "Ga", "Ga", "O", "O", "O", "O", "Ga", "Ga", "Ga", "Ga", "O", "O", "O", "O", "O", "O", "O", "Ga", "Ga", "O", "Ga", "Ga", "O", "O", "O", "O", "Ga", "Ga", "Ga", "O", "Ga", "O", "O", "O", "O", "Hf", "O", "O", "O", "Hf", "Ga", "H", "H", "H", "H", "Hf", "Hf", "H", "H", "H", "H", "Hf", "Hf", "H", "H", "H", "H", "Hf", "Hf", "H", "H", "H", "H", "Hf", "Hf", "H", "H", "H", "H", "Hf", "Hf", "H", "H"], "cartesian_positions_angstrom": [[-2.645, -4.034, -16.073], [-1.092, -1.14, -16.076], [-5.202, -1.685, -15.758], [-6.766, -4.599, -15.676], [-3.267, -2.15, -15.383], [-4.813, -5.109, -15.325], [-5.565, -3.33, -14.74], [-2.044, -0.986, -14.234], [-3.628, -3.771, -14.188], [-7.762, -4.385, -13.958], [-6.08, -1.536, -13.909], [-2.33, -2.707, -13.087], [-3.781, -5.528, -13.17], [-4.811, -0.277, -13.025], [-2.925, -0.433, -12.61], [-4.713, -3.278, -12.459], [-7.593, -4.409, -11.137], [-3.075, -2.852, -11.214], [-6.065, -2.977, -11.015], [-4.624, -1.358, -10.968], [-1.468, -1.576, -10.898], [-4.534, -5.491, -10.156], [-7.594, -5.75, -9.78], [-3.022, -2.938, -8.993], [-6.012, -5.787, -8.93], [-6.048, -2.947, -8.927], [-3.09, -5.783, -8.912], [-1.523, -2.862, -7.884], [-4.512, -2.918, -7.876], [-3.017, -0.078, -7.024], [-6.078, -0.089, -7.016], [-4.541, -1.302, -7.0], [-1.514, -1.31, -6.92], [-7.59, -4.459, -6.887], [-4.546, -4.47, -6.854], [-3.026, -5.654, -5.041], [-6.079, -5.652, -5.042], [-3.038, -3.038, -4.931], [-6.076, -3.038, -4.931], [-7.596, -4.247, -4.864], [-4.557, -4.247, -4.864], [-6.076, -1.428, -4.054], [-3.038, -1.428, -4.054], [-4.557, -1.385, -3.02], [-1.519, -1.385, -3.02], [-7.596, -4.382, -2.931], [-4.557, -4.382, -2.931], [-6.076, -4.339, -1.897], [-3.038, -4.339, -1.897], [-4.557, -1.52, -1.087], [-1.519, -1.52, -1.087], [-3.038, -2.729, -1.02], [-6.076, -2.729, -1.02], [-3.038, -0.118, -0.913], [-6.076, -0.118, -0.913], [-4.557, -1.303, 0.913], [-1.519, -1.303, 0.913], [-7.596, -4.5, 1.02], [-4.557, -4.5, 1.02], [-6.076, -5.709, 1.087], [-3.038, -5.709, 1.087], [-4.557, -2.89, 1.897], [-1.519, -2.89, 1.897], [-3.038, -2.847, 2.931], [-6.076, -2.847, 2.931], [-3.038, -0.036, 3.02], [-6.076, -0.036, 3.02], [-4.557, -5.802, 4.054], [-7.596, -5.802, 4.054], [-3.038, -2.982, 4.864], [-6.076, -2.982, 4.864], [-7.596, -4.192, 4.931], [-4.557, -4.192, 4.931], [-1.534, -1.577, 5.042], [-4.561, -1.58, 5.044], [-6.099, -2.758, 6.872], [-3.047, -2.748, 6.888], [-6.09, -0.133, 6.93], [-1.528, -1.339, 7.024], [-4.59, -1.354, 7.03], [-3.069, -0.143, 7.025], [-3.037, -4.355, 7.838], [-6.132, -4.324, 7.889], [-4.566, -4.309, 8.862], [-7.645, -4.32, 8.963], [-1.493, -1.454, 8.968], [-4.649, -1.436, 8.986], [-3.066, -1.468, 9.859], [-6.119, -1.394, 10.121], [-4.555, -4.208, 10.748], [-6.057, -5.706, 10.916], [-7.675, -4.204, 10.953], [-6.079, -3.071, 10.946], [-3.096, -2.931, 11.017], [-3.159, -5.582, 11.075], [-7.595, -4.573, 12.885], [-2.949, -0.437, 12.9], [-1.271, -1.516, 13.241], [-4.788, -4.742, 13.473], [-4.569, -1.333, 13.554], [-9.1, -5.724, 13.88], [-7.507, -3.107, 14.3], [-5.362, -2.865, 14.884], [-2.749, -0.515, 14.882], [-6.057, -1.147, 15.458], [-7.554, -5.334, 15.496], [-5.509, -4.526, 15.653], [-4.128, -1.597, 15.67], [-3.638, -5.17, 15.853], [-2.143, -2.094, 16.164], [-4.274, -3.317, 16.755], [-2.812, -0.41, 16.891], [-2.3, -3.881, 16.87], [-0.886, -0.929, 17.211], [-6.48, -4.362, 17.453], [-4.953, -1.437, 17.513], [-8.7, -5.48, 18.16], [-7.225, -2.664, 18.198], [-5.225, -3.155, 18.543], [-3.754, -0.192, 18.621], [-1.814, -0.782, 18.976], [-3.265, -3.686, 18.85], [-4.0, -1.926, 19.654], [-5.521, -4.814, 19.684], [-3.565, -5.349, 20.0], [-2.055, -2.51, 20.003], [-6.163, -2.992, 20.369], [-4.67, -0.095, 20.417], [-2.338, -4.156, 21.128], [-0.803, -1.247, 21.076], [-4.931, -1.782, 21.492], [-6.454, -4.671, 21.48], [-4.502, -5.211, 21.797], [-2.986, -2.321, 21.806]]}}], "notes_on_the_results": {"notes": ["in cells 1, 2 and 3 one or more of the contact's atoms have at least four O neighbours, as in their oxide, which the mixed layer's thickness can miss; the barrier is that of this reacted interface", "in cells 1, 2 and 3 the two interfaces together hold much more O than the semiconductor's formula gives, as the search could add and remove atoms; a real contact with less O to draw on could have another barrier", "at electron barriers under 0.31 eV the Fermi level is inside r²SCAN's own conduction band, whose electrons may hold the barrier up", "in 2 of its 3 cells the two crystals have mixed, so the interface isn't abrupt: the barrier there is that of the mixed layer found, and not of the contact's own crystal and face, and the interface energy includes the heat of that reaction, as far as this thin cell and short search let it go", "the search could add or remove atoms at the chemical potentials given, as if from a reservoir, and the interface energy includes what that gained; had the two crystals been their only source, with pure elements left over, the same cells would give −0.25 J/m², or less if those elements reacted in turn", "the learned potential has this contact's own cell up to 5% from r²SCAN's, so its choice of cells, and the strain energy that the interface energy rests on, are less sure", "the valence edge is the highest level on the k-mesh, without spin–orbit coupling, so the gap and the hole barrier may be a little over this method's converged values"]}, "run_times": ["structure search with the learned potential PET-MAD, 6 runs (134 to 292 atoms): 774 to 1,831 s each on 16 vCPUs (AMD EPYC).", "r²SCAN relaxation, 3 runs (134 to 292 atoms): 247 to 744 s each on 16 vCPUs (Intel Xeon).", "r²SCAN single point (135 atoms): 899 s on 16 vCPUs (Intel Xeon).", "r²SCAN single point (292 atoms): 351 s on 60 vCPUs (Intel Xeon).", "r²SCAN single point (134 atoms): 245 s on 16 vCPUs (Intel Xeon)."]}